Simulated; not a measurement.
{"formula": "NaSn3SbTe5", "space_group": "R3m", "property": "band gap", "method": {"name": "HSE06, without phonons or spin–orbit coupling, but for the values that name the coupling", "program": "dft", "known_error": "In our tests on 27 semiconductors to which it gave under 1 eV, HSE06 missed the measured gap by 0.2 eV on average."}, "notes": ["The change that spin–orbit coupling makes to the gap is from HSE06 made self-consistent with it.", "The gap with the coupling is the one to compare with measurement.", "In our tests on 16 gaps under 4 eV, HSE06 with the coupling was 0.2 eV narrower than measured on average, and it can be 1 eV narrower in an ionic crystal."], "caution": "Some of these results are doubtful; see the notes after them.", "structure": {"cell": {"a": 4.427, "c": 56.178}, "sites": [["Na", "3a", 0, 0, 0], ["Sn", "3a", 0, 0, 0.1985], ["Sn", "3a", 0, 0, 0.3974], ["Sn", "3a", 0, 0, 0.7977], ["Sb", "3a", 0, 0, 0.5999], ["Te", "3a", 0, 0, 0.1017], ["Te", "3a", 0, 0, 0.2977], ["Te", "3a", 0, 0, 0.5021], ["Te", "3a", 0, 0, 0.7014], ["Te", "3a", 0, 0, 0.9022]], "relaxed_in": "r²SCAN+rVV10", "starting_structure": "a calculated one, made by putting other elements into a structure from the Materials Project or the Crystallography Open Database and relaxing it with the learned potential PET-OMat"}, "values": {"band_gap_eV": 0.3, "gap_type": "direct", "valence_top_at": "Γ", "conduction_bottom_at": "Γ", "least_direct_gap_eV": 0.3, "band_gap_with_spin_orbit_eV": 0.05, "gap_type_with_spin_orbit": "indirect, but nearly direct", "least_direct_gap_with_spin_orbit_eV": 0.06}, "ground_state": {"method": "r²SCAN+rVV10", "program": "dft", "energy_above_hull_meV_per_atom": 2, "band_gap_eV": 0.19, "band_gap_with_spin_orbit_eV": 0.0, "magnetic_order": "none"}, "notes_on_the_results": {"notes": ["In so narrow a gap the coupling may have inverted the bands, which this calculation doesn't check."]}, "run_times": {"this_property": ["HSE06 single point with band energies, 9 runs (10 atoms): from 23 s (25 k-points, bands at 4 k-points) to 84 s (64 k-points, bands at 3 k-points) on 16 vCPUs, summing to 6.5 min.", "HSE06+SOC single point (10 atoms, 49 k-points): 3.6 min on 16 vCPUs (Intel Xeon 6975P-C).", "HSE06+SOC single point with band energies, 2 runs (10 atoms, 49 k-points, bands at 3 k-points): 4.2 to 5.0 min each on 32 vCPUs (AMD EPYC).", "Together these used 7.6 vCPU-hours."]}}